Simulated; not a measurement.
{"formula": "LaIr2", "space_group": "Fd-3m", "property": "relaxed structure and ground state", "method": {"name": "AM05", "program": "VASP 6.6.1", "in_general": "The crystal is relaxed with density functional theory in VASP, a plane-wave PAW code, using AM05, a GGA functional, with spin. DFT starts from a learned potential's guess (PET-MAD or PET-OMat) where that lies near the starting structure, and from the starting structure too where the guess goes far. A few collinear magnetic orders are tried wherever a moment survives, and the relaxation keeps the starting symmetry unless such an order lowers it. All this is at 0 K, for perfectly ordered crystals, without zero-point energy, spin–orbit coupling, a Hubbard U or long-range dispersion forces. VASP gives the energies, forces and stresses, and our own optimiser moves the atoms and the cell, with the stress corrected for the finite cutoff."}, "structure": {"origin_choice": 2, "cell": {"a": 7.622}, "sites": [["La", "8a", 0.125, 0.125, 0.125], ["Ir", "16d", 0.5, 0.5, 0.5]], "relaxed_in": "AM05", "starting_structure": "a measured one from the Crystallography Open Database", "before_relaxation": {"space_group": "Fd-3m", "origin_choice": 2, "cell": {"a": 7.686}, "sites": [["La", "8a", 0.125, 0.125, 0.125], ["Ir", "16d", 0.5, 0.5, 0.5]]}}, "values": {"volume_Å3_per_atom": 18.45, "density_g_per_cm3": 15.7, "formation_energy_eV_per_atom": -0.663, "band_gap_eV": 0.0, "magnetic_order": "none"}, "measured": ["Measured at an unlisted temperature: a = 7.686 Å (Compton and Matthias, Acta Crystallographica 12, 651, 1959; COD 2310884). The relaxed volume is 2.5% smaller."], "notes_on_the_results": {"notes": ["Relaxed LaIr₂: space group Fd-3m, 6 atoms in the primitive cell, 18.45 Å³ per atom, 15.70 g/cm³", "Neighbours: La has 12 Ir at 3.16 Å and 4 La at 3.30 Å. Ir has 6 Ir at 2.69 Å and 6 La at 3.16 Å [icosahedron].", "Formation energy: −0.663 eV per atom, from double hcp La (space group P6_3/mmc) and fcc Ir (space group Fm-3m).", "Magnetism: no moments. No lower state came from starting with parallel spins.", "Band gap (AM05): none, so it is a metal. The density of states at the Fermi level, averaged over about 0.1 eV, is 0.35 per eV per atom."]}, "run_times": {"this_calculation": ["VASP, AM05 single point, 4 runs (6 atoms): from 23 s (6×6×6 k-mesh, light settings) to 65 s (4×4×4 k-mesh, spin-polarised, light settings) on 16 vCPUs (AMD EPYC), summing to 2.9 min.", "The learned potential PET-OMat, finite-difference Hessian to precondition DFT's relaxation (6 atoms): 11 s on 4 vCPUs (AMD EPYC).", "VASP, AM05 relaxation (6 atoms, 6×6×6 k-mesh, 4 steps): 84 s on 16 vCPUs (AMD EPYC).", "VASP, AM05 single point with band energies (6 atoms, 432 k-points, bands at 45 k-points): 1.8 min on 16 vCPUs (AMD EPYC).", "Together these used 99 vCPU-minutes."]}}